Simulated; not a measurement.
{"formula": "BaTaSbO6", "space_group": "P-31c", "property": "effective masses", "method": {"name": "r²SCAN without spin–orbit coupling or phonons, as the bare bands' conductivity masses, averaged over each edge's carriers at 300 K", "program": "The DFT code and BoltzTraP2 26.3.1", "known_error": "In our tests against HSE06 with spin–orbit coupling, r²SCAN's mean masses were 8% off for the electrons of 12 semiconductors and 13% off for the holes of nine, which were mostly too light."}, "notes": ["A carrier's mass is the harmonic mean over directions.", "The distance to the next band is the least at one k-point, among the states within 0.1 eV of the edge.", "Spin–orbit coupling on its heavy atoms can change the masses markedly.", "Values are capped at 50 mₑ. A heavier mass is only rough, and the interpolation's noise can make it far too light.", "The remaining notes are on the crystal's structure and ground state.", "In a wide-gap oxide of Ti, V, Nb, Ta, Mo or W, the gap in r²SCAN is typically 0 to 15% below the measured edge of absorption, by our tests."], "values": {"electron_mass_mₑ": 0.79, "electron_masses_by_direction_mₑ": {"in the ab plane": 0.53, "along c": "over 50"}, "electron_density_of_states_mass_mₑ": 1.7, "effective_density_of_conduction_states_at_300_K_per_cm3": 5.6e+19, "conduction_bottom_at": "Γ", "distance_to_the_next_conduction_band_eV": 0.0, "hole_mass_mₑ": 2.8, "hole_masses_by_direction_mₑ": {"in the ab plane": 3.2, "along c": 2.2}, "hole_density_of_states_mass_mₑ": 2.7, "effective_density_of_valence_states_at_300_K_per_cm3": 1.1e+20, "valence_top_at": "Γ", "distance_to_the_next_valence_band_eV": 0.1}, "structure": {"cell": {"a": 5.363, "c": 11.422}, "sites": [["Ba", "2b", 0, 0, 0], ["Ta", "2c", "1/3", "2/3", 0.25], ["Sb", "2d", "2/3", "1/3", 0.25], ["O", "12i", -0.0006, 0.3917, 0.1524]], "relaxed_in": "r²SCAN", "starting_structure": "a calculated one from the Alexandria database"}, "ground_state": {"method": "r²SCAN", "program": "dft", "energy_above_hull_meV_per_atom": 42, "magnetic_order": "none"}, "notes_on_the_results": {"notes": ["Electrons, whose edge lies at Γ: 0.53 mₑ in the ab plane and 73 along c, with a harmonic mean of 0.79. Their density-of-states mass, with all bands and valleys, is 1.70 mₑ. At the edge's own wavevector, the next band lies 0.03 eV higher. Among the states within 0.1 eV of the edge, that vertical distance falls to zero."]}, "run_times": {"this_property": ["r²SCAN single point with band energies (18 atoms, 48 k-points, bands at 35 k-points): 16 s on 4 vCPUs (AMD EPYC).", "r²SCAN single point with band energies, 4 runs (18 atoms, 48 k-points): from 12 s (bands at 133 k-points) to 22 s (bands at 320 k-points) on 16 vCPUs (AMD EPYC), summing to 68 s.", "BoltzTraP2, band interpolation and Boltzmann transport (18 atoms, 10 bands, 231 irreducible k-points): 6 s on 4 vCPUs (AMD EPYC).", "Together these used 20 vCPU-minutes."]}}